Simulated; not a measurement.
{"material": "amorphous La₅₆Hf₄₄ oxide", "family": "amorphous high-κ oxides", "design": {"base": "Hf", "second": "La", "second_percent": 56, "third": null, "third_percent": 0, "fourth": null, "fourth_percent": 0, "nitrogen": 0}, "nominal_atomic_percent": {"Hf": 16.18, "La": 20.59, "O": 63.24}, "method": "One cell of this glass, which learned potentials quenched from the melt and DFT then relaxed. One cell's values scatter about the glass's. Springs kept the hot anions from pairing. So fast a quench leaves more disorder than a real glass has, and the composition may really crystallise or unmix. VASP then calculated the cells in r²SCAN+rVV10 at one k-point, without spin. A cell counts as relaxed if no force is over 0.15 eV/Å. A learned potential proposes how the ions follow a strain or a field, and directions in which it slides are pinned. That can leave one cell's modulus a fifth too high. The moduli are Voigt's averages, an upper bound. Neighbours are counted within 1.32 times the cation's usual distance to its three nearest anions, and their means are over the cations. The mean bond length averages each kind of bond's median. The formation energy is from the elements' crystals and molecules, whose runs had their own cutoff and k-meshes, with no correction. The electrons' responses are plain r²SCAN's. The spectrum is of independent electrons on a finer mesh, with the empty bands raised by HSE06's shift. Tauc's line is fitted where α is 30,000 to 200,000 per cm, and no gap is given where it ends well below the cells' lowest transitions. The index is at 633 nm, from ε∞ in a finite field, with that spectrum's dispersion.", "check_against_measurements": {"summary": "Against measurements on dense films and bulk glasses of oxides and oxynitrides, this method's mean error, and its root-mean-square error in a change, were: density 1% low and 5% (45 cases); Young's modulus 18% low and 21% (29 cases); index 1% high and 3% (34 cases); dielectric constant κ 3% low and 37% (76 cases); Tauc gap 13% low and 23% (31 cases, and 1 with no value). Over amorphous materials of all sorts, they were 1% high and 2% for 50 bond lengths, and 1% high and 13% for 53 coordination numbers. No formation energy or thermal conductivity was compared.", "properties": {"density": {"bar": "met", "least_change_taken_as_resolved": "12%"}, "Young's modulus": {"bar": "missed, with an error in a change of 21% (23% among films), against a bar of 11% and 64% for predicting no change", "least_change_taken_as_resolved": "26%"}, "refractive index": {"bar": "missed, with an error in a change of 4.1% among films, against a bar of 3.5% and 19% for predicting no change", "least_change_taken_as_resolved": "7%"}, "dielectric constant κ": {"bar": "missed, with an error in a change of 37% (45% among films), against a bar of 15% and 90% for predicting no change", "least_change_taken_as_resolved": "57%"}, "Tauc gap": {"bar": "missed, with an error in a change of 23%, against a bar of 9% and 39% for predicting no change", "least_change_taken_as_resolved": "26%"}, "mean bond length": {"bar": "missed, with an error in a change of 2.7% among films, against a bar of 2% and 22% for predicting no change", "least_change_taken_as_resolved": "4%"}, "mean coordination number": {"bar": "missed, with an error in a change of 13% (15% among films), against a bar of 10% and 69% for predicting no change", "least_change_taken_as_resolved": "17%"}}}, "known_limit": "In the comparison with measurements, five of nine films with much La or Zr had a calculated κ of 1.6 to 1.8 times the measured one, though two of LaLuO₃ had a third too little. So a rise in κ that comes from adding either may not be real.", "atoms_in_the_cell": {"Hf": 16, "La": 20, "O": 62}, "density_g_per_cm3": 7.54, "youngs_modulus_gpa": 106.815, "mean_coordination": 6.472, "mean_bond_length_angstrom": 2.334, "formation_energy_ev_per_atom": -3.759, "static_dielectric_constant": 21.44, "refractive_index": 2.067, "tauc_gap_ev": 5.33, "bulk_modulus_gpa": 107.312, "shear_modulus_gpa": 40.032, "electronic_dielectric_constant": 4.147, "hse06_gap_between_levels_at_gamma_ev": 5.231, "failures": [], "structure_from_the_learned_potential": {"cubic_cell_side_angstrom": 11.357, "positions_angstrom": {"Hf": [[0.216, 10.698, 3.095], [7.251, 5.306, 0.937], [1.54, 7.796, 0.543], [1.993, 3.071, 10.089], [8.852, 6.305, 4.383], [6.413, 2.057, 1.16], [6.619, 3.777, 3.677], [3.654, 9.29, 3.273], [11.129, 9.924, 9.451], [7.706, 10.696, 10.409], [7.986, 3.779, 9.638], [1.111, 2.962, 4.324], [6.475, 7.005, 7.85], [7.453, 4.127, 6.645], [4.622, 9.995, 6.324], [7.412, 0.906, 6.98]], "La": [[0.184, 5.12, 6.98], [4.15, 1.479, 3.623], [2.65, 7.95, 8.567], [3.69, 4.191, 6.437], [9.603, 9.088, 6.398], [2.556, 11.238, 0.579], [10.593, 1.825, 8.08], [0.951, 7.229, 4.064], [4.607, 1.02, 9.001], [9.31, 6.934, 9.722], [9.457, 8.513, 1.532], [1.547, 11.105, 6.048], [5.658, 7.038, 4.388], [10.954, 4.89, 1.278], [9.388, 1.968, 4.295], [3.477, 4.957, 2.154], [10.216, 1.559, 0.486], [7.215, 10.421, 3.322], [5.562, 8.386, 0.305], [4.654, 5.15, 9.896]], "O": [[7.87, 7.181, 0.515], [2.984, 9.291, 5.344], [4.982, 10.619, 4.392], [7.171, 5.756, 3.004], [10.991, 7.203, 0.073], [3.691, 3.236, 8.688], [9.422, 2.514, 9.842], [3.25, 9.002, 1.221], [1.431, 9.391, 10.433], [9.6, 10.87, 2.742], [11.08, 0.463, 10.022], [7.878, 3.521, 1.949], [8.247, 11.345, 8.495], [10.137, 6.502, 2.863], [5.477, 0.375, 6.942], [0.141, 9.51, 4.866], [4.929, 4.865, 4.34], [8.098, 8.123, 8.101], [11.195, 3.076, 5.965], [5.34, 6.021, 0.746], [5.803, 10.428, 10.049], [8.167, 11.095, 5.531], [4.952, 7.504, 9.094], [7.772, 1.038, 0.043], [10.891, 3.211, 3.008], [5.231, 3.346, 2.262], [7.077, 5.814, 9.515], [0.508, 3.114, 0.081], [7.429, 9.795, 0.911], [3.151, 4.12, 11.299], [11.061, 8.131, 8.356], [4.787, 0.854, 1.217], [2.673, 2.004, 5.477], [2.48, 10.974, 3.139], [0.571, 8.855, 2.196], [0.237, 0.927, 4.405], [2.422, 5.969, 7.433], [2.697, 6.886, 10.567], [6.265, 2.857, 5.487], [8.962, 4.654, 8.005], [7.444, 6.206, 6.019], [9.437, 9.451, 10.462], [0.534, 0.303, 1.377], [6.849, 2.698, 8.256], [8.983, 4.871, 11.162], [3.347, 7.324, 3.601], [6.434, 3.622, 11.063], [1.58, 4.878, 4.881], [8.748, 2.295, 6.528], [8.444, 4.23, 4.748], [2.601, 1.179, 10.054], [11.138, 10.75, 7.537], [3.296, 10.415, 7.782], [6.902, 1.492, 3.135], [5.538, 8.748, 2.69], [5.646, 5.113, 7.359], [10.378, 6.798, 5.611], [5.562, 8.289, 6.471], [8.198, 8.226, 4.146], [2.518, 2.912, 2.86], [1.48, 6.213, 1.856], [0.766, 3.574, 8.603]]}}, "structure_relaxed_by_dft": {"cubic_cell_side_angstrom": 11.342, "positions_angstrom": {"Hf": [[0.217, 10.69, 3.094], [7.235, 5.305, 0.929], [1.544, 7.786, 0.539], [1.995, 3.062, 10.07], [8.835, 6.297, 4.385], [6.41, 2.05, 1.157], [6.602, 3.773, 3.676], [3.652, 9.285, 3.262], [11.12, 9.914, 9.432], [7.717, 10.678, 10.397], [7.969, 3.773, 9.63], [1.1, 2.953, 4.313], [6.464, 6.995, 7.841], [7.436, 4.114, 6.638], [4.611, 9.977, 6.326], [7.403, 0.89, 6.971]], "La": [[0.174, 5.112, 6.971], [4.149, 1.479, 3.617], [2.622, 7.948, 8.546], [3.672, 4.179, 6.426], [9.596, 9.076, 6.383], [2.544, 11.218, 0.583], [10.555, 1.817, 8.071], [0.957, 7.215, 4.066], [4.627, 1.035, 8.999], [9.306, 6.92, 9.703], [9.445, 8.494, 1.533], [1.555, 11.087, 6.037], [5.656, 7.03, 4.372], [10.943, 4.896, 1.282], [9.373, 1.956, 4.293], [3.474, 4.953, 2.155], [10.204, 1.579, 0.51], [7.211, 10.416, 3.318], [5.554, 8.383, 0.293], [4.625, 5.17, 9.882]], "O": [[7.862, 7.171, 0.505], [2.975, 9.276, 5.335], [4.967, 10.606, 4.399], [7.17, 5.745, 2.999], [10.985, 7.184, 0.07], [3.683, 3.236, 8.681], [9.402, 2.507, 9.834], [3.256, 8.984, 1.217], [1.432, 9.377, 10.427], [9.593, 10.879, 2.714], [11.078, 0.454, 10.033], [7.863, 3.503, 1.937], [8.264, 11.333, 8.482], [10.127, 6.496, 2.87], [5.474, 0.358, 6.94], [0.143, 9.486, 4.849], [4.919, 4.855, 4.333], [8.098, 8.108, 8.071], [11.151, 3.075, 5.939], [5.328, 6.02, 0.766], [5.814, 10.425, 10.023], [8.174, 11.077, 5.518], [4.952, 7.517, 9.092], [7.765, 1.037, 0.037], [10.873, 3.181, 2.971], [5.224, 3.334, 2.254], [7.063, 5.808, 9.514], [0.49, 3.144, 0.051], [7.428, 9.784, 0.905], [3.131, 4.129, 11.284], [11.1, 8.104, 8.346], [4.795, 0.821, 1.238], [2.651, 1.999, 5.475], [2.466, 10.964, 3.159], [0.583, 8.862, 2.172], [0.228, 0.926, 4.409], [2.425, 5.959, 7.425], [2.701, 6.874, 10.553], [6.229, 2.846, 5.487], [8.946, 4.65, 7.997], [7.422, 6.191, 6.007], [9.435, 9.427, 10.44], [0.549, 0.346, 1.401], [6.834, 2.677, 8.254], [8.973, 4.857, 11.148], [3.347, 7.321, 3.6], [6.413, 3.609, 11.048], [1.557, 4.875, 4.865], [8.714, 2.3, 6.514], [8.422, 4.225, 4.743], [2.618, 1.179, 10.056], [11.129, 10.75, 7.524], [3.272, 10.389, 7.772], [6.904, 1.497, 3.143], [5.537, 8.745, 2.692], [5.636, 5.109, 7.361], [10.356, 6.79, 5.615], [5.544, 8.267, 6.459], [8.191, 8.215, 4.139], [2.513, 2.915, 2.862], [1.484, 6.213, 1.859], [0.784, 3.531, 8.554]]}}, "run_times": ["melt and quench on the learned potential PET-MAD-S 1.6 (with VASP's single points, to correct its pressure), 5 runs (98 to 103 atoms): 4,587 to 21,232 s each on 4 vCPUs (AMD EPYC, Intel Xeon).", "r²SCAN+rVV10 relaxation in VASP, 6 runs (98 to 103 atoms): 554 to 2,080 s each on 16 vCPUs (AMD EPYC, Intel Xeon).", "r²SCAN response to a field in VASP, 4 runs (98 to 103 atoms): 2,060 to 3,703 s each on 16 vCPUs (AMD EPYC, Intel Xeon).", "r²SCAN response to a field in VASP (again, by damped steps, as the Born charges had missed their sum rule), 2 runs (98 atoms): 1,827 to 5,040 s each on 16 vCPUs (AMD EPYC, Intel Xeon).", "r²SCAN+rVV10 force constants in VASP, 4 runs (98 to 103 atoms): 771 to 2,545 s each on 16 vCPUs (AMD EPYC, Intel Xeon).", "r²SCAN+rVV10 elastic constants in VASP, 6 runs (98 to 103 atoms): 1,272 to 6,856 s each on 16 vCPUs (AMD EPYC, Intel Xeon).", "HSE06 levels in VASP, 4 runs (98 to 103 atoms): 362 to 564 s each on 16 vCPUs (AMD EPYC, Intel Xeon).", "r²SCAN optical spectrum in VASP, 4 runs (98 to 103 atoms): 865 to 2,840 s each on 16 vCPUs (AMD EPYC, Intel Xeon).", "melt and quench on the learned potential PET-MAD-S 1.6 (98 atoms): 5,265 s on 4 vCPUs (AMD EPYC)."]}